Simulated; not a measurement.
{"material": "amorphous SiO₂/largely crystalline HfO₂ with an oxide layer of 75% Ba and 25% W", "family": "dipole layers between amorphous silica and largely crystalline hafnia", "design": {"dopant": "W", "codopant": "Ba", "share": 75}, "added_cations_1e14_per_cm2": {"Ba": 5.44, "W": 1.81}, "method": "Learned potentials made this structure. NEP89 quenched the two films, and PET-MAD relaxed them, and then, with every mass set to 25 u, melted the middle of the stack at 5000 K, held it at 3200 K for 4.5 ps, cooled it to 1400 K in 9 ps and then to 100 K, and relaxed it. r²SCAN at 500 eV (PAW, Γ point, dipole correction) then relaxed it for up to 12 steps, towards 0.12 eV/Å. Atoms tagged 0 stayed where the potentials put them, and those tagged 2 moved as one body. The undoped stacks' and crystalline oxides' values were calculated beforehand in the DFT code, with the same PAW files. A threshold shift is the vacuum step of a blank, which is the same stack with a layer of HfO₂, less this stack's.", "check_against_measurements": "This method missed its check: for six elements, differences between mean shifts were 0.32 V off, where 0.25 was allowed and predicting no change gives 0.44. That supports a large change's direction, and not its size. The other quantities are unchecked. No measured shift was compared for Ba. No measured shift was compared for W.", "limits": "There is no silicon channel, gate metal or fixed charge, and the layer was put at the interface by hand. The potentials have no explicit long-range electrostatics. PET-MAD's energies favour large dipoles more than r²SCAN's do, so it probably exaggerates differences between layers. The slab's free faces can set its gap. The melt's height is fixed by an assumed volume for each oxide, which the added thickness mostly repeats.", "note": "This is one small glass. Its step scatters from glass to glass by 0.6 to 1.2 V, depending on the layer, so only the mean of many is a prediction. A state's shares are as the DFT code divides it among the atoms, and another division would give other shares.", "zero_of_the_shifts": "The blank only adds HfO₂ to HfO₂, which should shift nothing, yet its vacuum step lies 0.26 ± 0.05 V from that of the stack with no layer, for an unknown cause. So the zero of these shifts is unsure by about that much, and those from the blank were mostly more negative than the measured ones.", "threshold_shift_of_all_cells_V": {"mean": -1.109, "standard_error": 0.077, "cells": 126, "mean_from_the_stack_with_no_layer": -0.844}, "left_out_of_the_mean_because": "the gap was under 0.2 eV", "r2SCAN": {"vacuum_step_hafnia_less_silica_eV": -0.959, "slab_gap_eV": 0.017, "highest_filled_state_shares": {"O": 0.95, "Si": 0.04, "Hf": 0.0, "Ba": 0.01, "W": 0.0}, "lowest_empty_state_shares": {"O": 0.96, "Si": 0.0, "Hf": 0.04, "Ba": 0.0, "W": 0.0}, "threshold_shift_V": -0.336, "largest_force_left_eV_per_angstrom": 0.074, "dopants": {"Ba": {"effective_coordination_number": 5.18, "oxygen_bond_angstrom": 2.679, "share_of_its_oxygens_on_Si": 0.69, "share_of_its_oxygens_on_Hf": 0.27}, "W": {"effective_coordination_number": 4.56, "oxygen_bond_angstrom": 1.831, "share_of_its_oxygens_on_Si": 0.1, "share_of_its_oxygens_on_Hf": 0.6}}, "Si_O_Si_bridges": 40, "oxygens_on_one_Si": 14, "O_O_bonds": 0}, "structure_from_the_learned_potentials": {"cell_angstrom": [10.5, 10.5, 30.0], "elements": "O O Si O O O O Si O O O Si O O O Si O Si Si O O O O O O O Si O Si Si O O O Si O O Si O Si O Si O O O O Si O O Si O Si O O O O Si O O Si O O Si Si O O Si Si O Si Si O O O O Hf O O O O O O O O O Hf Hf O Hf Hf O O Hf O Hf O O O Hf O Hf Hf O O O O O O Hf Hf O O O Hf Hf O O Hf O Hf O O Hf O O O Hf O O O O Hf Hf O Hf O O O Hf O O O O Hf Hf O O Ba Ba W O O W O O O O O Ba O Ba Ba O O Ba", "tags": "10001001100001100100101100100110101011111001100111110011100001001111001122121112221222121112211211212121222122111212121122221221111222112111212111111111111111111111", "positions_angstrom": [[7.616, 7.461, 10.415], [10.329, 9.98, 5.507], [3.38, 1.358, 6.21], [6.757, 5.049, 8.404], [0.665, 9.41, 10.051], [6.169, 8.656, 5.707], [4.841, 9.188, 7.889], [3.296, 9.311, 14.677], [1.809, 8.141, 12.105], [3.032, 5.545, 5.282], [8.821, 7.913, 5.583], [7.364, 7.682, 6.25], [7.902, 3.769, 6.435], [7.903, 5.88, 12.655], [3.128, 2.319, 10.467], [0.332, 0.782, 6.326], [10.494, 8.426, 7.616], [4.16, 2.108, 9.215], [10.331, 9.633, 8.705], [9.469, 2.91, 8.431], [2.21, 0.272, 11.625], [4.723, 3.605, 9.031], [4.342, 6.215, 9.169], [5.278, 0.907, 9.518], [10.488, 4.592, 6.727], [1.016, 7.548, 5.316], [2.616, 1.777, 11.914], [3.54, 8.05, 5.944], [9.413, 3.357, 6.871], [5.342, 9.14, 12.108], [8.853, 3.75, 11.45], [0.295, 0.471, 7.929], [1.466, 2.701, 12.621], [10.304, 8.426, 5.985], [1.119, 7.132, 18.804], [1.853, 0.997, 5.89], [1.197, 9.495, 11.606], [6.592, 10.077, 11.921], [5.053, 9.917, 17.269], [5.809, 7.51, 12.318], [0.604, 2.907, 14.044], [9.912, 2.078, 6.003], [6.963, 6.157, 5.947], [6.148, 5.252, 10.825], [1.062, 4.869, 9.243], [3.625, 4.202, 6.048], [1.872, 6.428, 7.448], [4.417, 9.391, 13.431], [7.436, 8.654, 9.271], [4.528, 9.125, 10.645], [5.392, 5.085, 9.349], [1.512, 3.3, 15.3], [3.558, 1.579, 7.817], [3.666, 2.724, 5.359], [3.885, 1.875, 12.956], [5.349, 9.735, 9.362], [5.884, 8.53, 17.182], [4.324, 0.111, 5.743], [2.386, 6.914, 5.964], [5.187, 4.408, 6.416], [7.48, 7.823, 7.85], [0.34, 10.378, 14.204], [4.714, 9.126, 6.288], [2.556, 3.998, 7.272], [10.477, 9.985, 12.623], [9.29, 4.827, 12.538], [6.868, 6.512, 11.569], [10.395, 1.455, 14.369], [6.7, 4.818, 6.793], [1.29, 4.928, 7.684], [1.975, 10.231, 14.358], [8.752, 9.656, 9.226], [6.392, 5.754, 24.654], [1.142, 8.508, 22.893], [1.389, 3.214, 17.395], [1.134, 5.781, 22.702], [6.852, 4.352, 21.123], [6.663, 5.916, 16.906], [7.457, 3.502, 16.994], [4.646, 8.51, 22.881], [4.645, 0.535, 22.696], [6.393, 0.504, 24.649], [9.899, 3.981, 13.833], [2.89, 5.756, 24.647], [9.895, 9.628, 23.19], [8.14, 1.791, 24.286], [2.738, 1.84, 20.408], [8.141, 7.04, 24.283], [0.997, 0.77, 20.309], [3.396, 2.867, 17.653], [1.744, 4.479, 18.908], [4.642, 1.793, 24.28], [4.641, 3.259, 22.891], [4.484, 0.546, 20.504], [6.667, 7.266, 19.999], [9.892, 8.193, 24.718], [1.072, 9.67, 19.008], [8.195, 0.18, 20.41], [6.39, 8.196, 24.705], [3.554, 3.628, 19.604], [4.642, 7.045, 24.275], [8.568, 9.693, 18.72], [6.39, 2.945, 24.714], [0.641, 1.736, 18.412], [1.138, 3.256, 22.89], [9.889, 5.751, 24.654], [8.148, 8.505, 22.893], [9.995, 8.308, 19.131], [9.887, 4.375, 23.183], [9.889, 2.943, 24.711], [6.318, 10.142, 20.991], [9.897, 4.494, 21.096], [8.031, 6.088, 20.669], [2.889, 4.376, 23.183], [9.914, 9.661, 20.987], [2.895, 8.195, 24.704], [2.675, 8.373, 19.392], [9.895, 0.503, 24.662], [8.407, 3.248, 20.394], [2.776, 4.575, 21.146], [2.89, 2.944, 24.71], [2.895, 9.628, 23.179], [8.148, 0.529, 22.705], [4.643, 5.78, 22.698], [9.807, 7.03, 20.654], [1.14, 1.792, 24.282], [2.896, 0.504, 24.647], [10.051, 4.207, 17.107], [2.535, 7.197, 20.91], [7.671, 1.781, 19.273], [5.661, 2.826, 17.618], [6.392, 4.376, 23.185], [8.139, 3.252, 22.89], [1.139, 7.042, 24.282], [9.717, 1.689, 20.789], [6.64, 2.682, 13.202], [8.139, 5.779, 22.701], [1.195, 5.811, 20.486], [9.074, 6.851, 17.858], [2.861, 9.856, 20.988], [1.138, 0.533, 22.701], [8.269, 4.806, 19.112], [6.399, 9.628, 23.18], [5.65, 6.714, 18.404], [8.773, 5.848, 15.391], [4.641, 4.704, 13.324], [5.455, 6.847, 14.908], [2.509, 6.012, 10.99], [5.056, 3.062, 13.79], [10.054, 9.502, 15.254], [5.104, 4.664, 18.677], [8.524, 5.257, 17.031], [5.922, 0.811, 17.181], [4.015, 9.974, 15.987], [4.235, 9.953, 18.734], [2.988, 7.765, 14.917], [10.45, 5.843, 12.112], [8.072, 1.466, 11.012], [3.806, 7.214, 18.277], [9.194, 5.26, 9.495], [0.476, 7.076, 14.503], [5.102, 3.07, 15.562], [5.118, 2.209, 19.581], [8.706, 0.941, 16.833]]}, "structure_after_r2SCAN": {"cell_angstrom": [10.5, 10.5, 30.0], "elements": "O O Si O O O O Si O O O Si O O O Si O Si Si O O O O O O O Si O Si Si O O O Si O O Si O Si O Si O O O O Si O O Si O Si O O O O Si O O Si O O Si Si O O Si Si O Si Si O O O O Hf O O O O O O O O O Hf Hf O Hf Hf O O Hf O Hf O O O Hf O Hf Hf O O O O O O Hf Hf O O O Hf Hf O O Hf O Hf O O Hf O O O Hf O O O O Hf Hf O Hf O O O Hf O O O O Hf Hf O O Ba Ba W O O W O O O O O Ba O Ba Ba O O Ba", "tags": "10001001100001100100101100100110101011111001100111110011100001001111001122121112221222121112211211212121222122111212121122221221111222112111212111111111111111111111", "positions_angstrom": [[7.594, 7.502, 10.412], [10.329, 9.98, 5.507], [3.38, 1.358, 6.21], [6.757, 5.049, 8.404], [0.673, 9.303, 10.009], [6.169, 8.656, 5.707], [4.841, 9.188, 7.889], [3.169, 9.276, 14.572], [1.691, 8.098, 12.136], [3.032, 5.545, 5.282], [8.821, 7.913, 5.583], [7.364, 7.682, 6.25], [7.902, 3.769, 6.435], [7.873, 5.885, 12.599], [3.113, 2.298, 10.427], [0.332, 0.782, 6.326], [10.494, 8.426, 7.616], [4.171, 2.107, 9.2], [10.331, 9.633, 8.705], [9.469, 2.91, 8.431], [2.21, 0.19, 11.513], [4.723, 3.605, 9.031], [4.319, 6.213, 9.123], [5.305, 0.924, 9.505], [10.488, 4.592, 6.727], [1.016, 7.548, 5.316], [2.551, 1.704, 11.823], [3.54, 8.05, 5.944], [9.413, 3.357, 6.871], [5.316, 9.146, 12.102], [8.721, 3.803, 11.27], [0.295, 0.471, 7.929], [1.345, 2.589, 12.473], [10.304, 8.426, 5.985], [1.046, 7.026, 18.617], [1.853, 0.997, 5.89], [1.157, 9.454, 11.561], [6.562, 10.099, 12.034], [4.945, 9.837, 17.096], [5.781, 7.521, 12.298], [0.521, 2.851, 13.897], [9.912, 2.078, 6.003], [6.963, 6.157, 5.947], [6.091, 5.291, 10.807], [1.039, 4.832, 9.239], [3.625, 4.202, 6.048], [1.872, 6.428, 7.448], [4.3, 9.332, 13.359], [7.436, 8.678, 9.251], [4.552, 9.137, 10.621], [5.376, 5.09, 9.327], [1.472, 3.302, 15.1], [3.558, 1.579, 7.817], [3.666, 2.724, 5.359], [3.776, 1.794, 12.918], [5.36, 9.757, 9.337], [5.724, 8.419, 16.989], [4.324, 0.111, 5.743], [2.386, 6.914, 5.964], [5.187, 4.408, 6.416], [7.48, 7.823, 7.85], [0.233, 10.345, 14.083], [4.714, 9.126, 6.288], [2.556, 3.998, 7.272], [10.404, 10.048, 12.477], [9.2, 4.799, 12.416], [6.835, 6.538, 11.537], [10.311, 1.42, 14.309], [6.7, 4.818, 6.793], [1.29, 4.928, 7.684], [1.858, 10.203, 14.246], [8.755, 9.68, 9.224], [6.291, 5.687, 24.422], [1.041, 8.441, 22.662], [1.294, 3.114, 17.181], [1.032, 5.713, 22.47], [6.742, 4.289, 20.899], [6.6, 5.846, 16.717], [7.35, 3.421, 16.78], [4.545, 8.443, 22.65], [4.543, 0.468, 22.465], [6.291, 0.437, 24.418], [9.782, 3.863, 13.65], [2.788, 5.688, 24.416], [9.793, 9.561, 22.959], [8.039, 1.724, 24.054], [2.625, 1.756, 20.237], [8.04, 6.973, 24.052], [0.888, 0.655, 20.09], [3.3, 2.778, 17.461], [1.605, 4.35, 18.721], [4.541, 1.726, 24.048], [4.539, 3.191, 22.659], [4.39, 0.444, 20.31], [6.564, 7.19, 19.788], [9.79, 8.126, 24.486], [0.988, 9.564, 18.758], [8.092, 0.102, 20.172], [6.288, 8.128, 24.474], [3.44, 3.505, 19.399], [4.54, 6.978, 24.043], [8.472, 9.617, 18.497], [6.288, 2.878, 24.483], [0.575, 1.604, 18.182], [1.036, 3.189, 22.659], [9.788, 5.684, 24.422], [8.047, 8.438, 22.661], [9.898, 8.226, 18.875], [9.786, 4.308, 22.952], [9.787, 2.876, 24.479], [6.223, 10.07, 20.763], [9.812, 4.427, 20.858], [7.934, 6.02, 20.455], [2.787, 4.309, 22.952], [9.831, 9.598, 20.754], [2.794, 8.127, 24.473], [2.589, 8.29, 19.16], [9.794, 0.435, 24.431], [8.295, 3.18, 20.183], [2.689, 4.554, 20.91], [2.788, 2.877, 24.479], [2.794, 9.56, 22.948], [8.046, 0.462, 22.474], [4.542, 5.713, 22.466], [9.703, 6.963, 20.408], [1.039, 1.724, 24.051], [2.795, 0.436, 24.416], [9.936, 4.03, 16.928], [2.493, 7.095, 20.701], [7.535, 1.726, 19.069], [5.588, 2.715, 17.445], [6.291, 4.309, 22.953], [8.037, 3.184, 22.659], [1.038, 6.975, 24.05], [9.621, 1.612, 20.516], [6.501, 2.729, 13.005], [8.038, 5.712, 22.47], [1.049, 5.71, 20.255], [9.037, 6.752, 17.611], [2.739, 9.756, 20.767], [1.036, 0.466, 22.47], [8.163, 4.735, 18.899], [6.297, 9.56, 22.948], [5.564, 6.582, 18.216], [8.707, 5.674, 15.189], [4.412, 4.67, 13.174], [5.263, 6.767, 14.782], [2.498, 5.985, 10.975], [4.924, 3.051, 13.646], [9.916, 9.442, 15.082], [5.006, 4.559, 18.486], [8.44, 5.136, 16.831], [5.843, 0.704, 17.015], [3.866, 9.964, 15.874], [4.129, 9.845, 18.554], [2.848, 7.739, 14.86], [10.4, 5.786, 12.019], [8.113, 1.409, 11.124], [3.705, 7.082, 18.061], [9.194, 5.415, 9.425], [0.372, 7.035, 14.386], [5.015, 3.03, 15.416], [5.0, 2.101, 19.395], [8.642, 0.905, 16.624]]}, "run_times": ["melt and quench of 2 cells with the learned potential PET-MAD, 64 runs (164 atoms): 1,806 to 5,911 s each on 4 vCPUs (AMD EPYC, Intel Xeon).", "r²SCAN relaxation, 127 runs (164 atoms): 127 to 850 s each on 16 vCPUs (AMD EPYC, Intel Xeon).", "HSE06 single point, 4 runs (164 atoms): 457 to 719 s each on 16 vCPUs (AMD EPYC)."]}